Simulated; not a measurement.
{"formula": "La4SiO8", "space_group": "Pnma", "property": "electric field gradients and quadrupole couplings", "method": {"name": "r²SCAN", "program": "dft", "known_error": "In our tests on 74 crystals, 83 quadrupole couplings of various elements lay typically 10% from the measured ones, and within 25% four times in five, though small ones can be far off."}, "notes": ["The gradients are for atoms at rest. Vzz is the tensor's principal value of largest size. A coupling is the size of eQVzz/h, for the isotope's tabulated quadrupole moment Q (Stone, IAEA, INDC(NDS)-0833, 2021). A site's number counts its element's sites in the structure's order.", "The remaining notes are on the crystal's structure and ground state.", "The gap in r²SCAN is typically 20 to 30% too narrow, by our tests."], "caution": "Some of these results are doubtful; see the notes after them.", "values": {"sites": {"La1": {"Vzz_1e21_V_per_m2": 13.0, "asymmetry": 0.51, "Vzz_axis": "along a", "isotope": "139La", "quadrupole_coupling_size_MHz": 64.6, "highest_NQR_line_MHz": 13.5}, "La2": {"Vzz_1e21_V_per_m2": -6.27, "asymmetry": 0.3, "Vzz_axis": "towards a neighbouring O", "isotope": "139La", "quadrupole_coupling_size_MHz": 31.2, "highest_NQR_line_MHz": 6.63}, "La3": {"Vzz_1e21_V_per_m2": -6.17, "asymmetry": 1.0, "isotope": "139La", "quadrupole_coupling_size_MHz": 30.7, "highest_NQR_line_MHz": 5.88}, "Si": {"Vzz_1e21_V_per_m2": 1.09, "asymmetry": 0.17}, "O1": {"Vzz_1e21_V_per_m2": -1.02, "asymmetry": 0.42, "isotope": "17O", "quadrupole_coupling_size_MHz": 0.631, "highest_NQR_line_MHz": 0.183}, "O2": {"Vzz_1e21_V_per_m2": -0.56, "asymmetry": 0.54, "isotope": "17O", "quadrupole_coupling_size_MHz": 0.347, "highest_NQR_line_MHz": 0.099}, "O3": {"Vzz_1e21_V_per_m2": 4.78, "asymmetry": 0.21, "isotope": "17O", "quadrupole_coupling_size_MHz": 2.96, "highest_NQR_line_MHz": 0.88}, "O4": {"Vzz_1e21_V_per_m2": 4.21, "asymmetry": 0.63, "isotope": "17O", "quadrupole_coupling_size_MHz": 2.6, "highest_NQR_line_MHz": 0.732}, "O5": {"Vzz_1e21_V_per_m2": 0.94, "asymmetry": 0.81, "isotope": "17O", "quadrupole_coupling_size_MHz": 0.583, "highest_NQR_line_MHz": 0.159}, "O6": {"Vzz_1e21_V_per_m2": 4.14, "asymmetry": 0.28, "isotope": "17O", "quadrupole_coupling_size_MHz": 2.56, "highest_NQR_line_MHz": 0.756}}}, "structure": {"cell": {"a": 18.127, "b": 7.642, "c": 5.795}, "sites": [["La", "4c", 0.0095, 0.25, 0.0124], ["La", "4c", 0.2185, 0.25, 0.0275], ["La", "8d", 0.1053, 0.0085, 0.514], ["Si", "4c", 0.3082, 0.25, 0.4927], ["O", "4c", 0.1166, 0.25, 0.2592], ["O", "4c", 0.1246, 0.25, 0.7688], ["O", "4c", 0.3386, 0.25, 0.7605], ["O", "4c", 0.3764, 0.25, 0.3014], ["O", "8d", 0.0043, 0.5148, 0.26], ["O", "8d", 0.2409, 0.5747, 0.9328]], "relaxed_in": "r²SCAN", "starting_structure": "a guess, made by putting other elements into another crystal's structure, and relaxing or resizing it with learned potentials"}, "ground_state": {"method": "r²SCAN", "program": "dft", "energy_above_hull_meV_per_atom": 0, "magnetic_order": "none"}, "notes_on_the_results": {"notes": ["Where the asymmetry is near 1, Vzz's sign and axis say little."]}, "run_times": {"this_property": ["r²SCAN single point with electric field gradients (52 atoms, 60 k-points): 15 s on 16 vCPUs (AMD EPYC)."]}}